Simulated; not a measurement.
{"formula": "ScOCl", "space_group": "Pmmn", "property": "surface energy and band edges", "of": {"face": "(0 0 1)", "termination": "Cl, with Sc at 1.81 Å beneath it as cut"}, "method": {"name": "r²SCAN+rVV10 on a slab, with HSE06 for the band edges that are marked so", "program": "dft", "known_error": "In our tests on ten faces, ionisation energies were on average 0.4 eV off in HSE06 and 0.8 in r²SCAN, and up to 1.1 and 1.7 too low (MgO), and seven faces' affinities 0.3 and 0.4 eV off on average, and up to 0.9 and 1.2; the surface energy is untested."}, "notes": ["Layers, chains or molecules can stay where the learned potential left them, with forces under the limit, so the outer atoms' moves are unsure.", "The cut breaks no bond between nearest neighbours.", "The slab is bare and stoichiometric. A learned potential (PET-OMat) chose its cut and starting positions, from which r²SCAN+rVV10 relaxed it, with its middle held. A reconstruction may have been missed.", "The remaining notes are on the crystal's structure and ground state.", "The gap in r²SCAN+rVV10 is typically 20 to 30% too narrow, by our tests."], "structure": {"origin_choice": 2, "cell": {"a": 3.46, "b": 3.941, "c": 8.097}, "sites": [["Sc", "2a", 0.25, 0.25, 0.1162], ["O", "2b", 0.25, 0.75, 0.0384], ["Cl", "2b", 0.25, 0.75, 0.6606]], "relaxed_in": "r²SCAN+rVV10", "starting_structure": "a calculated one from the Materials Cloud three-dimensional crystals database, as copied in the data set Massive Atomic Diversity", "slab": {"atoms": 18, "thickness_A": 24.3, "surface_cell": {"a": 3.46, "b": 3.94, "gamma": 90.0}}}, "values": {"surface_energy_J_per_m2": 0.11, "cleavage_energy_meV_per_A2": 13.4, "ionisation_energy_eV": 8.66, "electron_affinity_eV": 3.88, "ionisation_energy_hse06_eV": 9.26, "electron_affinity_hse06_eV": 3.26, "gap_at_face_eV": 4.78, "tensile_surface_stress_averaged_over_directions_N_per_m": 0.0, "outer_atoms_move_out_from_slab_middle_A": {"Cl": 0.01}}, "ground_state": {"method": "r²SCAN+rVV10", "program": "dft", "energy_above_hull_meV_per_atom": 18, "magnetic_order": "none"}, "notes_on_the_results": {"notes": ["The remaining notes are on the crystal's structure and ground state.", "The crystal lies 18 meV per atom above another structure of this formula, one built by analogy with a form of YOCl, in space group R-3m."]}, "run_times": {"this_property": ["The learned potential PET-OMat, first guess at the structure, which DFT may not use (6 atoms): 9 s on 4 vCPUs (AMD EPYC).", "The learned potential PET-OMat, screening and relaxations of candidate slabs (at most 128 atoms, 13 faces): 97 s on 16 vCPUs (Intel Xeon).", "r²SCAN+rVV10 relaxation in a fixed cell (12 atoms, 25 k-points, cell with vacuum, 3 steps): 11 s on 4 vCPUs (AMD EPYC).", "r²SCAN+rVV10 relaxation in a fixed cell (18 atoms, 25 k-points, cell with vacuum, 2 steps): 5 s on 16 vCPUs (AMD EPYC).", "r²SCAN+rVV10 single point, 4 runs: from 5 s (6 atoms, 108 k-points) to 13 s (18 atoms, 36 k-points, cell with vacuum) on 4 vCPUs (AMD EPYC), summing to 35 s.", "r²SCAN+rVV10 single point with band energies (18 atoms, 36 k-points, bands at 44 k-points, cell with vacuum): 10 s on 16 vCPUs (AMD EPYC).", "r²SCAN+rVV10 single point with band energies (6 atoms, 64 k-points, bands at 1 k-point): 4 s on 4 vCPUs (AMD EPYC).", "HSE06 single point with band energies (6 atoms, 64 k-points, bands at 3 k-points): 10 s on 16 vCPUs (AMD EPYC).", "HSE06 single point (12 atoms, 16 k-points, cell with vacuum): 10 s on 16 vCPUs (AMD EPYC).", "Together these used 39 vCPU-minutes."]}}